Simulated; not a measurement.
{"formula": "NpHICl", "space_group": "R3m", "property": "altermagnetism and spin splitting", "method": {"name": "r²SCAN+rVV10", "program": "dft", "known_error": "Its classing of a given order agreed with a second analysis for all 137 antiferromagnets in our tests, so it is as sure as the calculated order and structure."}, "notes": ["These values belong to the calculated collinear order, which may well not be the real one, and another order would have others.", "The values leave out spin–orbit coupling.", "The remaining notes are on the crystal's structure and ground state.", "A partly filled 5f shell has several states in r²SCAN, and a calculation can end in one that is up to 0.1 eV per atom above the lowest, with another gap and another ranking of the magnetic orders.", "The moments on neptunium are the spins alone, without the orbital moment, which opposes the spin and is usually as large or larger. The real moments on neptunium, and their order, may be quite different, or they may vanish.", "r²SCAN puts the filled 5f levels of neptunium too high and the empty ones too low, so the real gap may be much wider than r²SCAN's, as it was by 1.5 to 2 eV in our tests of three dioxides.", "With spin–orbit coupling a gap in r²SCAN+rVV10 is usually too narrow, so it needn't be nearer the real one than the gap without.", "r²SCAN+rVV10 can choose the wrong magnetic order, or give one to a crystal that really has none."], "values": {"is_altermagnet": false, "largest_spin_moment_within_a_sphere_μB": 3.36}, "structure": {"cell": {"a": 4.004, "c": 21.303}, "sites": [["Np", "3a", 0, 0, 0], ["H", "3a", 0, 0, 0.337], ["I", "3a", 0, 0, 0.7703], ["Cl", "3a", 0, 0, 0.5867]], "relaxed_in": "r²SCAN+rVV10", "starting_structure": "a calculated one from the Alexandria database"}, "ground_state": {"method": "r²SCAN+rVV10", "program": "dft", "energy_above_hull_meV_per_atom": 2, "magnetic_order": "antiferromagnetic"}, "notes_on_the_results": {"notes": ["In the calculated order, spins are opposed in 2/3 of the Np–Np pairs at 4.00 Å. The real crystal's pattern can be another.", "It isn't an altermagnet, since a translation takes one spin's atoms to the other's, which makes the two spins' bands the same at every k-point. None of the orders that were searched is one."]}}